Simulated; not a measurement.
{"formula": "C3H7NO", "space_group": "P-1", "property": "electric field gradients and quadrupole couplings", "method": {"name": "r²SCAN+rVV10", "program": "dft", "known_error": "In our tests on 74 crystals, 83 quadrupole couplings of various elements lay typically 10% from the measured ones, and within 25% four times in five, though small ones can be far off."}, "notes": ["The gradients are for atoms at rest. Vzz is the tensor's principal value of largest size. A coupling is the size of eQVzz/h, for the isotope's tabulated quadrupole moment Q (Stone, IAEA, INDC(NDS)-0833, 2021). A site's number counts its element's sites in the structure's order.", "Our tests had no ²H, and no ¹⁴N in a molecule. Where water or a CH₃, NH₃ or NH₄ group turns, a measured coupling is an average, and can be far smaller.", "The remaining notes are on the crystal's structure and ground state.", "In a crystal of molecules, the gap in r²SCAN+rVV10 was typically 35 to 45% narrower than by G₀W₀ in our tests."], "values": {"sites": {"C1": {"Vzz_1e21_V_per_m2": 3.5, "asymmetry": 0.64}, "C2": {"Vzz_1e21_V_per_m2": 3.15, "asymmetry": 0.29}, "C3": {"Vzz_1e21_V_per_m2": 3.07, "asymmetry": 0.08}, "C4": {"Vzz_1e21_V_per_m2": 3.31, "asymmetry": 0.11}, "C5": {"Vzz_1e21_V_per_m2": 3.41, "asymmetry": 0.6}, "C6": {"Vzz_1e21_V_per_m2": 3.04, "asymmetry": 0.19}, "H1": {"Vzz_1e21_V_per_m2": 2.41, "asymmetry": 0.09, "isotope": "2H", "quadrupole_coupling_size_MHz": 0.167, "highest_NQR_line_MHz": 0.129}, "H2": {"Vzz_1e21_V_per_m2": 2.77, "asymmetry": 0.08, "isotope": "2H", "quadrupole_coupling_size_MHz": 0.191, "highest_NQR_line_MHz": 0.147}, "H3": {"Vzz_1e21_V_per_m2": 2.66, "asymmetry": 0.06, "isotope": "2H", "quadrupole_coupling_size_MHz": 0.184, "highest_NQR_line_MHz": 0.141}, "H4": {"Vzz_1e21_V_per_m2": 2.68, "asymmetry": 0.08, "isotope": "2H", "quadrupole_coupling_size_MHz": 0.185, "highest_NQR_line_MHz": 0.143}, "H5": {"Vzz_1e21_V_per_m2": 2.67, "asymmetry": 0.07, "isotope": "2H", "quadrupole_coupling_size_MHz": 0.184, "highest_NQR_line_MHz": 0.142}, "H6": {"Vzz_1e21_V_per_m2": 2.65, "asymmetry": 0.08, "isotope": "2H", "quadrupole_coupling_size_MHz": 0.183, "highest_NQR_line_MHz": 0.141}, "H7": {"Vzz_1e21_V_per_m2": 2.49, "asymmetry": 0.06, "isotope": "2H", "quadrupole_coupling_size_MHz": 0.172, "highest_NQR_line_MHz": 0.131}, "H8": {"Vzz_1e21_V_per_m2": 2.69, "asymmetry": 0.07, "isotope": "2H", "quadrupole_coupling_size_MHz": 0.186, "highest_NQR_line_MHz": 0.143}, "H9": {"Vzz_1e21_V_per_m2": 2.69, "asymmetry": 0.08, "isotope": "2H", "quadrupole_coupling_size_MHz": 0.186, "highest_NQR_line_MHz": 0.143}, "H10": {"Vzz_1e21_V_per_m2": 2.7, "asymmetry": 0.07, "isotope": "2H", "quadrupole_coupling_size_MHz": 0.187, "highest_NQR_line_MHz": 0.144}, "H11": {"Vzz_1e21_V_per_m2": 2.74, "asymmetry": 0.09, "isotope": "2H", "quadrupole_coupling_size_MHz": 0.19, "highest_NQR_line_MHz": 0.146}, "H12": {"Vzz_1e21_V_per_m2": 2.7, "asymmetry": 0.05, "isotope": "2H", "quadrupole_coupling_size_MHz": 0.187, "highest_NQR_line_MHz": 0.143}, "H13": {"Vzz_1e21_V_per_m2": 2.63, "asymmetry": 0.09, "isotope": "2H", "quadrupole_coupling_size_MHz": 0.181, "highest_NQR_line_MHz": 0.14}, "H14": {"Vzz_1e21_V_per_m2": 2.81, "asymmetry": 0.06, "isotope": "2H", "quadrupole_coupling_size_MHz": 0.194, "highest_NQR_line_MHz": 0.148}, "O1": {"Vzz_1e21_V_per_m2": -14.0, "asymmetry": 0.33, "isotope": "17O", "quadrupole_coupling_size_MHz": 8.67, "highest_NQR_line_MHz": 2.55}, "O2": {"Vzz_1e21_V_per_m2": -14.2, "asymmetry": 0.27, "isotope": "17O", "quadrupole_coupling_size_MHz": 8.76, "highest_NQR_line_MHz": 2.59}, "N1": {"Vzz_1e21_V_per_m2": -7.92, "asymmetry": 0.11, "Vzz_axis": "at 90° to its shortest bond (to C)", "isotope": "14N", "quadrupole_coupling_size_MHz": 3.91, "highest_NQR_line_MHz": 3.04}, "N2": {"Vzz_1e21_V_per_m2": -7.9, "asymmetry": 0.11, "Vzz_axis": "at 89° to its shortest bond (to C)", "isotope": "14N", "quadrupole_coupling_size_MHz": 3.91, "highest_NQR_line_MHz": 3.03}}}, "structure": {"cell": {"a": 5.857, "b": 6.726, "c": 10.213, "alpha": 76.77, "beta": 87.73, "gamma": 75.94}, "sites": [["C", "2i", 0.1245, 0.2665, 0.3593], ["C", "2i", 0.1504, 0.1656, 0.6045], ["C", "2i", 0.2352, 0.6823, 0.5127], ["C", "2i", 0.2927, 0.8323, 0.9189], ["C", "2i", 0.3173, 0.3273, 0.9785], ["C", "2i", 0.3544, 0.7808, 0.1637], ["H", "2i", -0.001, 0.3368, 0.2741], ["H", "2i", 0.0742, 0.0433, 0.6663], ["H", "2i", 0.1419, 0.2869, 0.6613], ["H", "2i", 0.1466, 0.7552, 0.9367], ["H", "2i", 0.2003, 0.7141, 0.18], ["H", "2i", 0.2225, 1.0025, 0.9026], ["H", "2i", 0.2708, 0.3419, 0.0821], ["H", "2i", 0.284, 0.5545, 0.4596], ["H", "2i", 0.3061, 0.8139, 0.4591], ["H", "2i", 0.3014, 0.947, 0.168], ["H", "2i", 0.3131, 0.6294, 0.6136], ["H", "2i", 0.3327, 0.0965, 0.5843], ["H", "2i", 0.3879, 0.7968, 0.8298], ["H", "2i", 0.4874, 0.6987, 0.2415], ["O", "2i", 0.1695, 0.3844, 0.8862], ["O", "2i", 0.3384, 0.2118, 0.3432], ["N", "2i", 0.0183, 0.2514, 0.479], ["N", "2i", 0.4528, 0.7573, 0.0342]], "relaxed_in": "r²SCAN+rVV10", "starting_structure": "a measured one from the Crystallography Open Database"}, "ground_state": {"method": "r²SCAN+rVV10", "program": "dft", "energy_above_hull_meV_per_atom": 136, "magnetic_order": "none"}, "notes_on_the_results": {"notes": ["By Löwdin's projections, N1's p orbital along the axis of Vzz holds 1.56 electrons, and the two across it 1.18 each on average; N2's p orbital along the axis of Vzz holds 1.55 electrons, and the two across it 1.18 each on average. These counts move charge from anions to cations, so they compare only between sites with like neighbours, and to about 0.03 electron. In our tests such counts followed large changes of a gradient, but not always those of about 10%.", "The remaining notes are on the crystal's structure and ground state.", "Its volume ends 7% smaller than in the measured structure from which it began. The calculation leaves out thermal and zero-point expansion."]}, "run_times": {"this_property": ["r²SCAN+rVV10 single point with electric field gradients (48 atoms, 120 k-points): 10 s on 16 vCPUs (AMD EPYC).", "r²SCAN+rVV10 single point (48 atoms, 120 k-points): 27 s on 16 vCPUs (AMD EPYC).", "Together these used 9.9 vCPU-minutes."]}}